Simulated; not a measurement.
{"material": "A free film of polar orthorhombic (Pca2₁) HfO2 with (111) faces, 6 layers of cations thick, at its crystal's own lattice, with 1 × (OH⁻ added on the polarisation's positive face and H⁺ added on its negative one) in the cell, doped with 1 × (1 La for Hf and 1 interstitial H) in the cell", "series": ["A free film of HfO2, 6 layers of cations thick, with 4 in each, at its crystal's own lattice, doped with 1 × (1 La for Hf and 1 interstitial H) in the cell. What changes is the phase and its face.", "A free film of polar orthorhombic (Pca2₁) HfO2 with (111) faces, 6 layers of cations thick, at its crystal's own lattice, with 1 × (OH⁻ added on the polarisation's positive face and H⁺ added on its negative one) in the cell, doped with 1 × (a dopant's neutral group) in the cell. What changes is the dopant.", "A free film of a compound in the phase polar orthorhombic (Pca2₁) with (111) faces, 6 layers of cations thick, at its crystal's own lattice, with 1 × (OH⁻ added on the polarisation's positive face and H⁺ added on its negative one) in the cell, doped with 1 × (1 La for the host's cation and 1 interstitial H) in the cell. What changes is the compound."], "method": "Plane-wave PAW DFT in VASP 6.6.1, with static nuclei and a 600 eV cutoff, on a neutral periodic film of Hf23LaO49H3 with 14 Å of vacuum and a dipole correction. It was cut from the crystal's r²SCAN+rVV10 structure (indexed on a cell of 5.225, 5.015 and 5.038 Å at 90.0°, 90.0° and 90.0°), with a face of 7.108 × 7.242 Å at 60.8°. Energies are on a 1×2 k-mesh that is shifted off Γ. Levels are on a 2×2 one with Γ, which can miss a band's edge, and so are HSE06's energies, as differences from r²SCAN+rVV10's. One-shot HSE06 is HSE06's energy and levels on r²SCAN+rVV10's orbitals, without self-consistency. There is no vibrational energy, substrate or electrode. The cell has 24 cation sites, 4 in each layer, so the dopants aren't dilute. At each depth the learned potential PET-MAD, with an electrostatic term of ours, searched their sites and surroundings, from the undoped film's r²SCAN+rVV10 structure. The dopants stay in the named layers of cations, or for an anion beside them, and anything that only balances their charge may lie about a layer further. The middle is only 2 layers under a face's, so it isn't the bulk. It is both central layers, which dopants may share, so the sign of the vacuum's step there can depend on which the search took. The faces' water and hydroxyls start as in the undoped film. Their protons may move, and their O may be replaced or taken, but they weren't otherwise searched again. A vacancy is the undoped film's site that ends empty, so one at an adsorbed water's or hydroxyl's place means that this has filled the vacancy in the lattice. r²SCAN+rVV10 relaxed the lowest few, with every atom free and steps from PET-MAD, and the other functionals' values are single points on the lowest that keeps the phase, or failing that the lowest. For the solution energy the undoped film takes up 1 cation of hexagonal La2O3 and 0.5 H2O and gives off 1 cation of monoclinic HfO2, with molecules as free ones at 0 K. By our own mark, a doped film keeps its phase if the bonds of the half of its cations that lie furthest from the dopants are, as vectors, within 0.16 Å of the undoped film's on average.", "known_errors": ["r²SCAN+rVV10's segregation energies, against 4 estimated from annealed surfaces (Y in ZrO2 and Al2O3, Ca in MgO and Mg in Al2O3): 143% off on average (our mark is 50%), and 3 are too large in size; 4 of 4 have the right sign. This missed our marks. Their trends across dopants, and the solution energies, are unchecked.", "The crystals' ionisation energies in HSE06, one-shot or self-consistent, against 9 from photoemission on oxides and GaN: 7% off on average (our mark is 10%), and 3 are too large in size; the changes between them are 71% off (mark 50%), and 24 of 27 go the right way. This missed our marks.", "A search with twice the effort, from another seed, found a lower form, by over 0.05 eV a cell, in 3 of 35 of the dopants' depths that keep their phase. The largest gain was 1.05 eV a cell, or 70% of their mean solution energy.", "With hydrogen on the faces, the levels depend on which of several nearly tied arrangements is lowest. In 33 of our first 94 watered films with several forms, those within 0.1 eV of each other differed by over 0.5 eV in the vacuum's step, and by up to 1.9 eV, or 30% of an ionisation energy.", "In PBEsol, Quantum ESPRESSO's energies for each area differ from VASP's by 1.1% on average, in 82 of our bare films.", "On average over the 348 of our bare HfO2 films that had both, one-shot HSE06 differs from self-consistent HSE06 by 0.3% in the energy for each area, +0.05 eV (+0.6%) in the ionisation energy and +0.13 eV (+2.5%) in the gap.", "Another code, our DFT code, with its own PAW files, puts the polar, antipolar and tetragonal crystals' r²SCAN+rVV10 energies over the monoclinic's within 2.1 meV per cation of VASP's, and within 3.5%.", "A dopant's own empty level may be further off. One-shot gaps are wider than self-consistent ones by 10% in TiO2, 32% in CeO2, and within 5% of them in our other compounds that had both.", "A doped film often has several nearly tied forms, and which is lowest can change the vacuum's step by 1 eV, or as much as its whole size."], "doubts": ["Some of these results are doubtful; see the notes after them."], "thickness_at_the_crystal's_density_nm": 1.76, "the_polarisation's_positive_face": "bottom", "segregation_energy_eV_per_La": {"about": "The film's energy with the dopants there, over that with them in its middle.", "in the top layer": {"r²SCAN+rVV10": -2.459, "r²SCAN": -2.419, "PBEsol": -2.171, "LDA": -2.211, "one-shot HSE06": -2.408, "methods_agree_on_the_sign": "yes"}, "in the bottom layer": {"r²SCAN+rVV10": -2.85, "r²SCAN": -2.831, "PBEsol": -2.626, "LDA": -2.74, "one-shot HSE06": -2.89, "methods_agree_on_the_sign": "yes"}}, "about_the_edges": "Against the vacuum beside each face. The film's own edges are its last filled and first empty levels, wherever in the film they lie.", "the_undoped_film's_own_edges_eV": {"r²SCAN+rVV10": {"top": {"ionisation_energy": 5.96, "electron_affinity": 1.56}, "bottom": {"ionisation_energy": 6.52, "electron_affinity": 2.12}, "gap": 4.4}, "one-shot HSE06": {"top": {"ionisation_energy": 6.73, "electron_affinity": 1.07}, "bottom": {"ionisation_energy": 7.29, "electron_affinity": 1.63}, "gap": 5.66}}, "about_the_sites": "Coordinations are Hoppe's effective ones, with their weighted bond lengths, and charges are Bader's.", "with_the_dopants": {"in the top layer": {"search": "PET-MAD relaxed 861 starts, of which 0 left the phase, and r²SCAN+rVV10 relaxed 2. Of PET-MAD's starts, 3 came from the forms that like dopants or hosts take. The others ended +0.02 eV from this one.", "r²SCAN+rVV10_change_in_the_bonds_far_from_them_A": 0.0, "that_change_in_each_layer_from_the_top_A": [0.27, 0.06, 0.02, 0.01, 0.0, 0.0], "solution_energy_eV_per_La": {"r²SCAN+rVV10": -1.893, "r²SCAN": -1.787, "PBEsol": -1.702, "LDA": -2.024, "one-shot HSE06": -1.744, "methods_agree_on_the_sign": "yes"}, "change_from_the_undoped_film_in_the_top's_vacuum_over_the_bottom's_eV": {"r²SCAN+rVV10": -0.93, "r²SCAN": -0.92, "PBEsol": -0.9, "LDA": -0.93}, "the_film's_own_edges_eV": {"r²SCAN+rVV10": {"top": {"ionisation_energy": 5.04, "electron_affinity": 0.87}, "bottom": {"ionisation_energy": 6.52, "electron_affinity": 2.35}, "gap": 4.17}, "one-shot HSE06": {"top": {"ionisation_energy": 5.81, "electron_affinity": 0.72}, "bottom": {"ionisation_energy": 7.29, "electron_affinity": 2.2}, "gap": 5.09}}, "r²SCAN+rVV10_sites": [{"what": "La", "depth_under_the_top_layer_A": -0.4, "coordination": 6.4, "bond_A": 2.438, "bader_charge_e": 2.21}, {"what": "H", "depth_under_the_top_layer_A": -2.09, "distances_to_those_before_A": [3.26]}]}, "in the middle": {"search": "PET-MAD relaxed 645 starts, of which 0 left the phase, and r²SCAN+rVV10 relaxed 5. Of PET-MAD's starts, 1 came from the forms that like dopants or hosts take. The others ended +0.01, +0.04, +0.23 and +0.28 eV from this one.", "r²SCAN+rVV10_change_in_the_bonds_far_from_them_A": 0.02, "that_change_in_each_layer_from_the_top_A": [0.02, 0.07, 0.23, 0.1, 0.02, 0.01], "solution_energy_eV_per_La": {"r²SCAN+rVV10": 0.565, "r²SCAN": 0.632, "PBEsol": 0.469, "LDA": 0.187, "one-shot HSE06": 0.664, "methods_agree_on_the_sign": "yes"}, "change_from_the_undoped_film_in_the_top's_vacuum_over_the_bottom's_eV": {"r²SCAN+rVV10": 0.2, "r²SCAN": 0.2, "PBEsol": 0.17, "LDA": 0.16}, "the_film's_own_edges_eV": {"r²SCAN+rVV10": {"top": {"ionisation_energy": 6.16, "electron_affinity": 1.71}, "bottom": {"ionisation_energy": 6.51, "electron_affinity": 2.06}, "gap": 4.45}, "one-shot HSE06": {"top": {"ionisation_energy": 6.93, "electron_affinity": 1.22}, "bottom": {"ionisation_energy": 7.28, "electron_affinity": 1.58}, "gap": 5.7}}, "r²SCAN+rVV10_sites": [{"what": "La", "depth_under_the_top_layer_A": 5.99, "coordination": 7.0, "bond_A": 2.387, "bader_charge_e": 2.16}, {"what": "H", "depth_under_the_top_layer_A": 7.37, "distances_to_those_before_A": [3.85]}]}, "in the bottom layer": {"search": "PET-MAD relaxed 961 starts, of which 0 left the phase, and r²SCAN+rVV10 relaxed 3. Of PET-MAD's starts, 2 came from the forms that like dopants or hosts take. The others ended +0.16 and +0.24 eV from this one.", "r²SCAN+rVV10_change_in_the_bonds_far_from_them_A": 0.0, "that_change_in_each_layer_from_the_top_A": [0.0, 0.0, 0.0, 0.02, 0.08, 0.36], "solution_energy_eV_per_La": {"r²SCAN+rVV10": -2.284, "r²SCAN": -2.199, "PBEsol": -2.157, "LDA": -2.553, "one-shot HSE06": -2.226, "methods_agree_on_the_sign": "yes"}, "change_from_the_undoped_film_in_the_top's_vacuum_over_the_bottom's_eV": {"r²SCAN+rVV10": 0.74, "r²SCAN": 0.73, "PBEsol": 0.73, "LDA": 0.75}, "the_film's_own_edges_eV": {"r²SCAN+rVV10": {"top": {"ionisation_energy": 6.3, "electron_affinity": 1.56}, "bottom": {"ionisation_energy": 6.12, "electron_affinity": 1.38}, "gap": 4.74}, "one-shot HSE06": {"top": {"ionisation_energy": 7.05, "electron_affinity": 1.07}, "bottom": {"ionisation_energy": 6.87, "electron_affinity": 0.89}, "gap": 5.98}}, "r²SCAN+rVV10_sites": [{"what": "La", "depth_under_the_top_layer_A": 15.01, "coordination": 6.0, "bond_A": 2.425, "bader_charge_e": 2.19}, {"what": "H", "depth_under_the_top_layer_A": 17.17, "distances_to_those_before_A": [4.1]}]}}, "r²SCAN+rVV10_structure_with_the_dopants_in_the_bottom_layer": {"cell_A": [[7.108, 0.0, 0.0], [3.538, 6.319, 0.0], [0.0, 0.0, 33.2]], "fractional_positions": {"H": "0.6296 0.6139 0.7897; 0.2588 0.9262 0.2395; 0.5593 0.7328 0.2103", "O": "0.5825 0.5681 0.7666; 0.0731 0.2745 0.7558; 0.6468 0.1688 0.7491; 0.1286 0.6446 0.7474; 0.4795 0.9477 0.7351; 0.0063 0.9948 0.7108; 0.4689 0.4900 0.7008; 0.8430 0.5794 0.6996; 0.2671 0.2588 0.6761; 0.7344 0.9587 0.6667; 0.3260 0.8517 0.6635; 0.8096 0.3022 0.6595; 0.1392 0.6466 0.6446; 0.6666 0.6721 0.6223; 0.1316 0.1686 0.6129; 0.5125 0.2594 0.6105; 0.9212 0.9428 0.5869; 0.3879 0.6504 0.5792; 0.9869 0.5346 0.5756; 0.4698 0.9873 0.5706; 0.7987 0.3298 0.5561; 0.3280 0.3552 0.5338; 0.7905 0.8486 0.5238; 0.1685 0.9467 0.5218; 0.5774 0.6249 0.4988; 0.0457 0.3374 0.4909; 0.6482 0.2165 0.4869; 0.1298 0.6715 0.4819; 0.4588 0.0137 0.4678; 0.9880 0.0406 0.4453; 0.4514 0.5312 0.4352; 0.8232 0.6326 0.4338; 0.2369 0.3065 0.4108; 0.7091 0.0155 0.4018; 0.3098 0.9011 0.3976; 0.7883 0.3564 0.3932; 0.1206 0.6993 0.3809; 0.6476 0.7226 0.3546; 0.1082 0.2199 0.3470; 0.4792 0.3155 0.3460; 0.9184 0.9883 0.3212; 0.9850 0.5801 0.3143; 0.3884 0.6696 0.3094; 0.4425 0.0364 0.3030; 0.8092 0.4065 0.2736; 0.2497 0.4256 0.2569; 0.8035 0.8524 0.2546; 0.1149 0.0160 0.2536; 0.4829 0.7401 0.2346", "Hf": "0.3174 0.3051 0.7332; 0.3223 0.7792 0.7261; 0.8092 0.3253 0.7258; 0.8078 0.8560 0.7245; 0.0013 0.9837 0.6431; 0.9853 0.4730 0.6418; 0.4806 0.5229 0.6380; 0.4664 0.0146 0.6342; 0.6613 0.6636 0.5551; 0.6495 0.1524 0.5518; 0.1374 0.2105 0.5493; 0.1274 0.6974 0.5461; 0.3209 0.3479 0.4667; 0.3097 0.8362 0.4631; 0.7988 0.8944 0.4609; 0.7856 0.3818 0.4576; 0.9809 0.0319 0.3781; 0.9703 0.5227 0.3765; 0.4579 0.5766 0.3715; 0.4492 0.0662 0.3681; 0.6534 0.7207 0.2881; 0.1243 0.2662 0.2862; 0.1024 0.7444 0.2808", "La": "0.6249 0.2237 0.2754"}}, "notes_on_the_results": {"doubts": ["With the host's own atoms put back, the film with the dopants in the bottom layer relaxes in PET-MAD to 0.47 eV over the undoped film, so its values probably include a lasting rearrangement of the host or its protons."]}, "run_times": ["a crystal's r²SCAN+rVV10 relaxation in VASP, with steps from PET-MAD, 2 runs (5 to 12 atoms): 430 to 461 s each on 8 vCPUs (AMD EPYC).", "a search of the faces with the learned potential PET-MAD, 4 runs (72 to 75 atoms): 297 to 777 s each on 16 vCPUs (AMD EPYC, Intel Xeon).", "a film's r²SCAN+rVV10 relaxation in VASP, with steps from PET-MAD, 15 runs (75 to 76 atoms): 922 to 3,410 s each on 16 vCPUs (AMD EPYC, Intel Xeon).", "a search of the dopants' sites with the learned potential PET-MAD, 16 runs (76 atoms): 224 to 968 s each on 32 vCPUs (AMD EPYC, Intel Xeon).", "a search of the dopants' sites with the learned potential PET-MAD, 3 runs (76 atoms): 24 to 152 s each on 8 vCPUs (AMD EPYC, Intel Xeon).", "a film's single points in VASP, in r²SCAN+rVV10, r²SCAN, PBEsol and the LDA, with Bader's charges by critic2, 4 runs (75 to 76 atoms): 1,447 to 2,406 s each on 16 vCPUs (AMD EPYC, Intel Xeon).", "a film's one-shot HSE06 single point in VASP, after one in r²SCAN+rVV10, 4 runs (75 to 76 atoms): 1,016 to 1,628 s each on 32 vCPUs (AMD EPYC, Intel Xeon).", "a crystal's single points in VASP, in r²SCAN+rVV10, r²SCAN, PBEsol and the LDA, with Bader's charges by critic2, 2 runs (5 to 12 atoms): 186 to 207 s each on 8 vCPUs (AMD EPYC).", "a crystal's one-shot HSE06 single point in VASP, after one in r²SCAN+rVV10, 3 runs (5 to 12 atoms): 135 to 188 s each on 8 vCPUs (AMD EPYC).", "a crystal's r²SCAN+rVV10 relaxation in VASP, with steps from PET-MAD (12 atoms): 473 s on 16 vCPUs (AMD EPYC).", "a crystal's single points in VASP, in r²SCAN+rVV10, r²SCAN, PBEsol and the LDA, with Bader's charges by critic2 (12 atoms): 176 s on 16 vCPUs (AMD EPYC).", "a molecule's r²SCAN+rVV10 relaxation in VASP, and its single points in the other functionals (3 atoms): 457 s on 16 vCPUs (AMD EPYC)."]}